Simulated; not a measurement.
{"series": "Loss of an alkene from X in Hf(NMe2)3X, in the gas", "what_changes": "the ligand X", "about": "These values are gathered from the members' own records, and the series may have further members that aren't given here. A pair of members is compared in the methods that have both. The methods disagree on it if two put it in opposite orders, each by more than any stated margin, and it's otherwise too close to tell if one is within that margin. Signs are counted likewise. A percentage is null where the mean size is within the margin. Agreement between methods doesn't show that they're right.", "quantities": [{"quantity": "the reaction's enthalpy at 298 K, in kJ/mol", "methods_and_checks": ["Single points, in Gaussian bases, on PBE0-D3(BJ) structures, with shared vibrational and spin–orbit terms. CCSD(T) is in a triple-zeta basis, with MP2's correction to quadruple zeta. A member may never have been made. The check that follows covers only the members that are marked as within it. On 16 measured enthalpies of reductive elimination (of H2, CH4, SiH4 or a halogen, mostly from groups 13 and 14), ωB97M-V is off by a mean of 11 kJ/mol (3.7%), and passes the marks that were set beforehand."], "members": [{"member": "Hf(NHEt)(NMe2)3 (X = NHEt, ethylamido)", "ωB97M-V": 65.0, "PBE0-D3(BJ)": 80.7, "r²SCAN-D4": 70.1, "ωB97M(2)": 68.5, "CCSD(T)": 63.3}, {"member": "Hf(NHiPr)(NMe2)3 (X = NHiPr, isopropylamido)", "ωB97M-V": 69.3, "PBE0-D3(BJ)": 79.3, "r²SCAN-D4": 70.5, "ωB97M(2)": 73.2, "CCSD(T)": 68.8}, {"member": "Hf(NHtBu)(NMe2)3 (X = NHtBu, tert-butylamido)", "ωB97M-V": 69.7, "PBE0-D3(BJ)": 75.3, "r²SCAN-D4": 67.7, "ωB97M(2)": 74.5, "CCSD(T)": 71.1}, {"member": "Hf(NMe2)3(NEtMe) (X = NEtMe, ethylmethylamido)", "ωB97M-V": 86.5, "PBE0-D3(BJ)": 99.2, "r²SCAN-D4": 90.6, "ωB97M(2)": 90.5, "CCSD(T)": 84.2}, {"member": "Hf(NMe2)3(NEt2) (X = NEt2, diethylamido)", "ωB97M-V": 81.5, "PBE0-D3(BJ)": 93.7, "r²SCAN-D4": 84.7, "ωB97M(2)": 85.3, "CCSD(T)": 79.4}, {"member": "Hf(NMe2)3(NiPr2) (X = NiPr2, diisopropylamido)", "ωB97M-V": 71.9, "PBE0-D3(BJ)": 80.0, "r²SCAN-D4": 69.7, "ωB97M(2)": 76.7}, {"member": "Hf(NMe2)3(OEt) (X = OEt, ethoxo)", "ωB97M-V": 62.0, "PBE0-D3(BJ)": 76.4, "r²SCAN-D4": 69.1, "ωB97M(2)": 65.4, "CCSD(T)": 59.8}, {"member": "Hf(NMe2)3(OiPr) (X = OiPr, isopropoxo)", "ωB97M-V": 69.0, "PBE0-D3(BJ)": 79.0, "r²SCAN-D4": 73.2, "ωB97M(2)": 73.3, "CCSD(T)": 68.9}, {"member": "Hf(NMe2)3(OtBu) (X = OtBu, tert-butoxo)", "ωB97M-V": 73.1, "PBE0-D3(BJ)": 78.5, "r²SCAN-D4": 74.4, "ωB97M(2)": 78.2, "CCSD(T)": 74.7}, {"member": "Hf(NMe2)3(StBu) (X = StBu, tert-butanethiolato)", "ωB97M-V": 64.2, "PBE0-D3(BJ)": 71.7, "r²SCAN-D4": 62.7, "ωB97M(2)": 67.9, "CCSD(T)": 64.3}], "agreement": {"margin": 4.0, "all methods": {"on_each_member's_sign": {"agree": 10, "disagree": 0}, "on_each_pair's_order": {"agree": 21, "disagree": 2, "too_close_to_tell": 22}}, "PBE0-D3(BJ) against ωB97M-V": {"on_each_member's_sign": {"agree": 10, "disagree": 0}, "on_each_pair's_order": {"agree": 21, "disagree": 1, "too_close_to_tell": 23}, "mean_difference": 10.2, "mean_absolute_difference_as_percent_of_the_mean_size": 14.3, "mean_absolute_difference_in_changes_between_members_as_percent_of_their_mean_size": 49.2}, "r²SCAN-D4 against ωB97M-V": {"on_each_member's_sign": {"agree": 10, "disagree": 0}, "on_each_pair's_order": {"agree": 25, "disagree": 0, "too_close_to_tell": 20}, "mean_difference": 2.05, "mean_absolute_difference_as_percent_of_the_mean_size": 4.5, "mean_absolute_difference_in_changes_between_members_as_percent_of_their_mean_size": 44.1}, "ωB97M(2) against ωB97M-V": {"on_each_member's_sign": {"agree": 10, "disagree": 0}, "on_each_pair's_order": {"agree": 32, "disagree": 0, "too_close_to_tell": 13}, "mean_difference": 4.13, "mean_absolute_difference_as_percent_of_the_mean_size": 5.8, "mean_absolute_difference_in_changes_between_members_as_percent_of_their_mean_size": 8.1}, "CCSD(T) against ωB97M-V": {"on_each_member's_sign": {"agree": 9, "disagree": 0}, "on_each_pair's_order": {"agree": 27, "disagree": 0, "too_close_to_tell": 9}, "mean_difference": -0.644, "mean_absolute_difference_as_percent_of_the_mean_size": 1.9, "mean_absolute_difference_in_changes_between_members_as_percent_of_their_mean_size": 19.4}}}, {"quantity": "the saddle point's enthalpy over the separate reactants at 298 K, in kJ/mol", "methods_and_checks": ["Single points, in Gaussian bases, on PBE0-D3(BJ) structures, with shared vibrational and spin–orbit terms. CCSD(T) is in a triple-zeta basis, with MP2's correction to quadruple zeta. A member may never have been made. The check that follows covers only the members that are marked as within it. A check on 9 measured activation energies (of β-hydride elimination from alkyls of B, Al and Ga, and of the decay of SiH4, Si2H6 and GeH4) missed its marks, as only 5 gave a saddle in PBE0. With ωB97M-V added for such saddles, 9 of the same cases give one, and ωB97M-V is off by a mean of 10 kJ/mol (6.3%), and most on Si2H6, whose saddle lies under its products. Its changes between like molecules are 83% off, and too few are clear for a verdict."], "members": [{"member": "Hf(NHEt)(NMe2)3 (X = NHEt, ethylamido)", "ωB97M-V": 275.2, "PBE0-D3(BJ)": 267.3, "r²SCAN-D4": 263.3, "ωB97M(2)": 276.3, "CCSD(T)": 274.9}, {"member": "Hf(NHiPr)(NMe2)3 (X = NHiPr, isopropylamido)", "ωB97M-V": 287.6, "PBE0-D3(BJ)": 277.4, "r²SCAN-D4": 274.8, "ωB97M(2)": 289.3, "CCSD(T)": 288.5}, {"member": "Hf(NHtBu)(NMe2)3 (X = NHtBu, tert-butylamido)", "ωB97M-V": 290.1, "PBE0-D3(BJ)": 280.1, "r²SCAN-D4": 277.9, "ωB97M(2)": 292.7, "CCSD(T)": 292.2}, {"member": "Hf(NMe2)3(NEtMe) (X = NEtMe, ethylmethylamido)", "ωB97M-V": 277.8, "PBE0-D3(BJ)": 270.6, "r²SCAN-D4": 266.6, "ωB97M(2)": 278.2, "CCSD(T)": 276.0}, {"member": "Hf(NMe2)3(NEt2) (X = NEt2, diethylamido)", "ωB97M-V": 273.7, "PBE0-D3(BJ)": 267.0, "r²SCAN-D4": 264.0, "ωB97M(2)": 275.2, "CCSD(T)": 273.8}, {"member": "Hf(NMe2)3(NiPr2) (X = NiPr2, diisopropylamido)", "ωB97M-V": 281.1, "PBE0-D3(BJ)": 273.1, "r²SCAN-D4": 270.2, "ωB97M(2)": 283.7}, {"member": "Hf(NMe2)3(OEt) (X = OEt, ethoxo)", "ωB97M-V": 276.9, "PBE0-D3(BJ)": 273.0, "r²SCAN-D4": 259.5, "ωB97M(2)": 276.6, "CCSD(T)": 280.2}, {"member": "Hf(NMe2)3(OiPr) (X = OiPr, isopropoxo)", "ωB97M-V": 270.1, "PBE0-D3(BJ)": 264.4, "r²SCAN-D4": 247.9, "ωB97M(2)": 269.6, "CCSD(T)": 275.2}, {"member": "Hf(NMe2)3(OtBu) (X = OtBu, tert-butoxo)", "ωB97M-V": 256.7, "PBE0-D3(BJ)": 249.1, "r²SCAN-D4": 232.3, "ωB97M(2)": 257.1, "CCSD(T)": 264.7}, {"member": "Hf(NMe2)3(StBu) (X = StBu, tert-butanethiolato)", "ωB97M-V": 222.1, "PBE0-D3(BJ)": 206.5, "r²SCAN-D4": 188.1, "ωB97M(2)": 228.8, "CCSD(T)": 230.3}], "agreement": {"margin": 4.0, "all methods": {"on_each_member's_sign": {"agree": 10, "disagree": 0}, "on_each_pair's_order": {"agree": 33, "disagree": 2, "too_close_to_tell": 10}}, "PBE0-D3(BJ) against ωB97M-V": {"on_each_member's_sign": {"agree": 10, "disagree": 0}, "on_each_pair's_order": {"agree": 34, "disagree": 0, "too_close_to_tell": 11}, "mean_difference": -8.28, "mean_absolute_difference_as_percent_of_the_mean_size": 3.1, "mean_absolute_difference_in_changes_between_members_as_percent_of_their_mean_size": 17.4}, "r²SCAN-D4 against ωB97M-V": {"on_each_member's_sign": {"agree": 10, "disagree": 0}, "on_each_pair's_order": {"agree": 36, "disagree": 0, "too_close_to_tell": 9}, "mean_difference": -16.7, "mean_absolute_difference_as_percent_of_the_mean_size": 6.1, "mean_absolute_difference_in_changes_between_members_as_percent_of_their_mean_size": 42.9}, "ωB97M(2) against ωB97M-V": {"on_each_member's_sign": {"agree": 10, "disagree": 0}, "on_each_pair's_order": {"agree": 36, "disagree": 0, "too_close_to_tell": 9}, "mean_difference": 1.62, "mean_absolute_difference_as_percent_of_the_mean_size": 0.7, "mean_absolute_difference_in_changes_between_members_as_percent_of_their_mean_size": 11.2}, "CCSD(T) against ωB97M-V": {"on_each_member's_sign": {"agree": 9, "disagree": 0}, "on_each_pair's_order": {"agree": 26, "disagree": 0, "too_close_to_tell": 10}, "mean_difference": 2.84, "mean_absolute_difference_as_percent_of_the_mean_size": 1.2, "mean_absolute_difference_in_changes_between_members_as_percent_of_their_mean_size": 20.2}}}]}